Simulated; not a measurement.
{"formula": "SrO", "space_group": "Fm-3m", "property": "relaxed structure and ground state", "method": {"name": "PBE+D3", "program": "dft", "in_general": "The crystal is relaxed with density functional theory in a plane-wave PAW code, using PBE+D3, with spin. That is PBE, a GGA functional, with the D3(BJ) correction for dispersion forces. DFT starts from a learned potential's guess (PET-MAD or PET-OMat) where that lies near the starting structure, and from the starting structure too where the guess goes far. A few collinear magnetic orders are tried wherever a moment survives, and the relaxation keeps the starting symmetry unless such an order lowers it. All this is at 0 K, for perfectly ordered crystals, without zero-point energy, spin–orbit coupling or a Hubbard U."}, "structure": {"cell": {"a": 5.149}, "sites": [["Sr", "4a", 0, 0, 0], ["O", "4b", 0.5, 0.5, 0.5]], "relaxed_in": "PBE+D3", "starting_structure": "a measured one from the Crystallography Open Database", "before_relaxation": {"space_group": "Fm-3m", "cell": {"a": 5.143}, "sites": [["Sr", "4a", 0, 0, 0], ["O", "4b", 0.5, 0.5, 0.5]]}}, "values": {"volume_Å3_per_atom": 17.07, "density_g_per_cm3": 5.04, "formation_energy_eV_per_atom": -2.858, "band_gap_eV": 3.32, "least_direct_gap_eV": 3.4, "magnetic_order": "none"}, "measured": ["Measured at 298 K: a = 5.161 Å (Verbraeken et al., Journal of Materials Chemistry, 2009; COD 7200689). The relaxed volume is 0.7% smaller.", "The calculation began from the structure of COD 7102430 (Hayward, Chemical Communications, 2004, doi:10.1039/b312792c)."], "notes_on_the_results": {"notes": ["Relaxed SrO: space group Fm-3m, 2 atoms in the primitive cell, 17.07 Å³ per atom, 5.04 g/cm³", "Neighbours: Sr has 6 O at 2.57 Å [SrO₆ octahedron]. O has 6 Sr at 2.57 Å. The shortest Sr–Sr distance is 3.64 Å.", "Formation energy: −2.858 eV per atom, from fcc Sr (space group Fm-3m) and O₂ molecules.", "Magnetism: no moments survive from a start with parallel spins.", "Band gap (PBE+D3): 3.32 eV, indirect, from Γ to X. The least direct gap is 3.40 eV, at X."]}, "run_times": {"this_calculation": ["PBE+D3 single point, 2 runs (2 atoms): 1 s (7×7×7 k-mesh, spin-polarised) and 1 s (10×10×10 k-mesh) on 4 vCPUs (Intel Xeon).", "PBE+D3 relaxation (2 atoms, 7×7×7 k-mesh, 4 steps): 1 s on 4 vCPUs (Intel Xeon).", "PBE+D3 single point with band energies, 3 runs (2 atoms, 7×7×7 k-mesh): from 1 s (bands at 12 k-points) to 2 s (bands at 68 k-points) on 4 vCPUs (Intel Xeon), summing to 4 s.", "s-dftd3, D3 dispersion energies at several volumes (2 atoms): 1 s on 4 vCPUs (AMD EPYC).", "Together these used 32 vCPU-seconds."]}}